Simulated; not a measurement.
{"formula": "GaRh3O6", "space_group": "P2/m", "property": "relaxed structure and formation energy", "method": {"name": "r²SCAN", "program": "dft", "known_error": "On oxides and halides in our tests, it missed measured formation enthalpies by 0.07 eV per atom and volumes by 1% on average. Its competing phases and elements may have used any of our builds. Put on one zero, their energies agreed within 0.13 meV per atom in nine of ten, but about one magnetic run in fifty ended in another state."}, "notes": ["A learned potential took the relaxation's first steps, and DFT finished it. No distortion of lower symmetry was looked for, except any that an order of spins or orbitals brings, so the crystal may be unstable against one.", "The hull is built from a list of measured and predicted phases of these elements, in the same method. Most of those were relaxed by a learned potential and then loosely by DFT, which in a few left the potential's cell as it was.", "In our tests the cohesive energies of 22 transition metals missed by 0.4 eV per atom on average, and a compound carries its elements' errors in proportion.", "The states at the Fermi level are averaged over about 0.1 eV.", "A label such as Rh1 counts that element's sites, in the structure's order.", "The formation energy is relative to α-Ga, fcc Rh and O₂ molecules.", "Our list of phases has no other structure of this formula, so none was compared.", "Without a U, r²SCAN can turn an insulating oxide or halide with moments into a metal.", "r²SCAN can give a metal moments that are too large, or that the real one lacks, and can choose the wrong order."], "caution": "Some of these results are doubtful; see the notes after them.", "structure": {"cell": {"a": 5.976, "b": 3.067, "c": 6.208, "beta": 108.6}, "sites": [["Ga", "1a", 0, 0, 0], ["Rh", "1e", 0.5, 0.5, 0], ["Rh", "1f", 0, 0.5, 0.5], ["Rh", "1g", 0.5, 0, 0.5], ["O", "2m", 0.1915, 0, 0.4945], ["O", "2m", 0.3842, 0, 0.1582], ["O", "2n", 0.1178, 0.5, 0.8491]], "relaxed_in": "r²SCAN", "before_relaxation": {"source": "a calculated one from the Alexandria database", "space_group": "Cmmm", "cell": {"a": 7.176, "b": 10.034, "c": 3.129}, "sites": [["Ga", "2a", 0, 0, 0], ["Rh", "2b", 0.5, 0, 0], ["Rh", "4f", 0.25, 0.25, 0.5], ["O", "4j", 0, 0.1382, 0.5], ["O", "8p", 0.2023, 0.371, 0]]}}, "values": {"formation_energy_eV_per_atom": -1.111, "energy_above_hull_meV_per_atom": 87, "cohesive_energy_eV_per_atom": 4.73, "band_gap_eV": 0.0, "states_at_fermi_level_per_eV_per_atom": 0.2, "unenhanced_sommerfeld_coefficient_mJ_per_K2_per_mol_of_atoms": 0.46, "density_g_per_cm3": 7.3, "volume_Å3_per_atom": 10.79, "magnetic_order": "antiferromagnetic", "kind_of_order_is_decided_in_this_method": false, "net_moment_μB_per_formula_unit": 0.0, "dimensions_of_bonding": 3, "is_polar": false, "nearest_neighbours_Å": {"Rh–O": 1.83, "Ga–O": 2.04}, "neighbours": {"Ga": "6 O (4 at 2.04 and 2 at 2.19 Å)", "Rh1": "6 O (4 at 2.06 and 2 at 2.17 Å) [RhO₆ octahedron, angles 75 to 105°]", "Rh2": "6 O (4 at 1.92 and 2 at 2.05 Å) [RhO₆ octahedron, angles 74 to 106°]", "Rh3": "4 O (2 at 1.83 and 2 at 2.01 Å) and 2 Rh at 3.07 Å [RhO₄ square]", "O1": "3 Rh (1 at 1.83 and 2 at 1.92 Å)", "O2": "3 Rh (1 at 2.01 and 2 at 2.06 Å) and 1 Ga at 2.19 Å", "O3": "2 Ga at 2.04 Å and 2 Rh at 2.05 and 2.17 Å"}, "shortest_distances_of_other_pairs_Å": {"Ga–Ga": 3.07, "Ga–Rh": 3.36}, "lowest_mixture_of_other_formulas": [{"formula": "Rh2O3", "space_group": "Pbcn", "share_of_atoms": 0.5, "formation_energy_eV_per_atom": -0.894, "structure_is_from": "the Materials Project"}, {"formula": "GaRhO3", "space_group": "P6_3/mmc", "share_of_atoms": 0.5, "formation_energy_eV_per_atom": -1.503, "structure_is_from": "our own calculations"}], "energy_above_that_mixture_meV_per_atom": 87}, "notes_on_the_results": {"notes": ["The crystal's relaxation began in space group Cmmm with 10 atoms in the primitive cell, and didn't keep that symmetry.", "Through its 6 O, Ga shares edges with 2 Ga and 4 Rh, and corners with 6 Rh. Through its 6 O, Rh1 shares edges with 4 Ga and 2 Rh, and corners with 6 Rh (Rh–O–Rh 114 to 117°). Through its 6 O, Rh2 shares edges with 2 Rh, and corners with 4 Ga and 6 Rh (Rh–O–Rh 114 to 127°). Through its 4 O, Rh3 shares corners with 2 Ga and 8 Rh (Rh–O–Rh 117 to 127°).", "The magnetic order is undecided, since the lowest states are too close to rank with confidence.", "Its electrons could fill whole bands, but these overlap the next by at least 1.10 eV."]}, "run_times": {"relaxation_and_ground_state": ["The learned potential PET-MAD, first guess at the structure, which DFT may not use (10 atoms): 12 s on 4 vCPUs (Intel Xeon).", "r²SCAN single point, 6 runs (10 atoms): from 10 s (96 k-points, spin-polarised) to 16 s (384 k-points, spin-polarised, light settings) on 4 vCPUs (AMD EPYC), summing to 76 s.", "r²SCAN single point, 17 runs (spin-polarised): from 7 s (10 atoms, 288 k-points, light settings) to 65 s (40 atoms, 256 k-points) on 16 vCPUs, summing to 5.8 min.", "r²SCAN relaxation, 3 runs (spin-polarised): from 12 s (10 atoms, 360 k-points, 5 steps) to 2.5 min (20 atoms, 512 k-points, 10 steps) on 16 vCPUs (AMD EPYC), summing to 4.7 min.", "r²SCAN single point with band energies (20 atoms, 512 k-points, bands at 303 k-points, spin-polarised): 63 s on 16 vCPUs (AMD EPYC).", "Together these used 3.2 vCPU-hours."]}}